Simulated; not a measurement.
{"formula": "V3Al", "space_group": "P2_1/m", "property": "plasma frequency and Fermi velocity", "method": {"name": "r²SCAN", "program": "The DFT code and BoltzTraP2 26.3.1", "known_error": "In our tests on 28 metals, its plasma frequencies missed the measured ones by 13% in the median and were mostly too high, most of all in the magnets Fe and FeSn, at 1.7 and 2.6 times the measured."}, "notes": ["BoltzTraP2 interpolated the bands from 684 irreducible k-points. The sums over the Fermi surface are at 300 K, without spin–orbit coupling. The plasma frequency is Drude's, unscreened. All electrons are taken to have one mean free path λ, which isn't calculated. Correlations that make electrons heavier are left out.", "These are the figures of the magnetic order that is given, and can change much with that order.", "The remaining notes are on the crystal's structure and ground state.", "r²SCAN can give a metal moments that are too large, or that the real one lacks, and can choose the wrong order."], "caution": "The crystal's structure or ground state is in some doubt; see the notes after the results.", "structure": {"cell": {"a": 5.131, "b": 4.167, "c": 5.294, "beta": 100.99}, "sites": [["V", "2e", 0.121, 0.25, 0.1973], ["V", "2e", 0.1136, 0.25, 0.7126], ["V", "2e", 0.634, 0.25, 0.9326], ["Al", "2e", 0.6339, 0.25, 0.4266]], "relaxed_in": "r²SCAN", "starting_structure": "a calculated one from the Alexandria database"}, "values": {"plasma_frequency_eV": 2.03, "rms_fermi_velocity_1e5_m_per_s": 1.69, "resistivity_times_mean_free_path_1e-16_ohm_m2": 22.1, "lowest_plasma_frequency_eV": 1.62, "highest_plasma_frequency_eV": 2.42, "resistivity_times_mean_free_path_along_best_axis_1e-16_ohm_m2": 16.7, "resistivity_times_mean_free_path_along_worst_axis_1e-16_ohm_m2": 31.7}, "ground_state": {"method": "r²SCAN", "program": "dft", "energy_above_hull_meV_per_atom": 111, "magnetic_order": "antiferromagnetic"}, "notes_on_the_results": {"notes": ["The plasma frequency is 2.42 eV at 6° from [101], 1.99 at 8° from [10−1] and 1.62 along b, with a root mean square of 2.03. On their own k-mesh, these sums have 0.77 states per eV and atom at the Fermi level.", "The resistivity times λ is 16.7 × 10⁻¹⁶ Ω m² at 6° from [101], 22.5 at 8° from [10−1] and 31.7 along b, with a harmonic mean of 22.1.", "The remaining notes are on the crystal's structure and ground state.", "The crystal lies 111 meV per atom above another structure of this formula, one from our own calculations in space group Fm-3m.", "Another structure of this formula, one from the Materials Project in space group Pm-3n, lies 15 meV per atom below the crystal."]}, "run_times": {"this_property": ["r²SCAN single point with band energies, 6 runs (16 atoms, 384 k-points, spin-polarised): from 21 s (bands at 252 k-points) to 85 s (bands at 342 k-points) on 16 vCPUs, summing to 5.8 min.", "BoltzTraP2, band interpolation and Boltzmann transport, 3 runs (16 atoms): from 4 s (16 bands, 95 irreducible k-points) to 9 s (20 bands, 684 irreducible k-points) on 4 vCPUs (AMD EPYC), summing to 17 s.", "Together these used 94 vCPU-minutes."]}}